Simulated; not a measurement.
{"formula": "TmRuGe", "space_group": "Pnma", "property": "surface energy and work function", "of": {"face": "(0 0 1)", "termination": "Tm, with Ge at 0.61 Å beneath it as cut"}, "method": {"name": "r²SCAN on a slab", "program": "our DFT code", "known_error": "In our r²SCAN tests, work functions were 0.2 eV too low on average and up to 0.7 (37 faces of 16 crystals), and five elements' mean surface energies within 21% of measurement; compounds' are untested."}, "notes": ["The surface stress is rough: in our test on one face of a metal, it went from 0.8 to 1.9 N/m with the mesh and the thickness.", "The cut breaks 19.9 Tm–Ge (3.01 to 3.24 Å), 19.9 Tm–Ru (2.89 to 2.97 Å), 6.6 Ru–Ge (2.56 Å) and 6.6 Tm–Tm (3.56 Å) bonds per nm², for the two new faces together.", "The slab is bare and stoichiometric. A learned potential (PET-OMat) chose its cut and starting positions, from which r²SCAN relaxed it. A reconstruction may have been missed, and no other thickness was tried.", "The remaining notes are on the crystal's structure and ground state.", "Tm is calculated as trivalent, with its 4f electrons held in the core, so their moment and levels are left out. Its PAW file is pslibrary's, regenerated with an added f projector that was set by agreement with VASP."], "caution": "The crystal's structure or ground state is in some doubt; see the notes after the results.", "values": {"surface_energy_J_per_m2": 1.66, "work_function_eV": 2.95, "tensile_surface_stress_averaged_over_directions_N_per_m": 2.2, "outer_atoms_move_out_from_slab_middle_A": {"Tm": -0.18}}, "structure": {"cell": {"a": 6.928, "b": 4.362, "c": 7.151}, "sites": [["Tm", "4c", 0.013, 0.25, 0.1928], ["Ru", "4c", 0.3448, 0.25, 0.9376], ["Ge", "4c", 0.2044, 0.25, 0.6069]], "relaxed_in": "r²SCAN", "starting_structure": "a calculated one from the Materials Project", "slab": {"atoms": 24, "thickness_A": 14.3, "surface_cell": {"a": 4.36, "b": 6.93, "gamma": 90.0}}}, "ground_state": {"method": "r²SCAN", "program": "our DFT code", "energy_above_hull_meV_per_atom": 0, "magnetic_order_without_4f_moments": "none"}, "notes_on_the_results": {"notes": ["The remaining notes are on the crystal's structure and ground state.", "Learned potentials relaxed some other structures of this formula and put them higher, and DFT didn't calculate them, so one may still be lower."]}, "run_times": {"this_property": ["The learned potential PET-OMat, first guess at the structure, which DFT may not use (12 atoms): 8 s on 4 vCPUs (AMD EPYC).", "The learned potential PET-OMat, screening and relaxations of candidate slabs, 3 runs (at most 112 atoms): from 56 s (1 face) to 3.1 min (14 faces) on 16 vCPUs (Intel Xeon), summing to 5.0 min.", "Our DFT code, r²SCAN relaxation in a fixed cell, 3 runs (cell with vacuum): from 74 s (24 atoms, 54 k-points, 7 steps) to 1.8 min (36 atoms, 36 k-points, 6 steps) on 16 vCPUs (Intel Xeon), summing to 4.7 min.", "Our DFT code, r²SCAN single point, 6 runs: from 34 s (12 atoms, 1,040 k-points) to 98 s (36 atoms, 78 k-points, cell with vacuum) on 16 vCPUs (Intel Xeon), summing to 6.3 min.", "Together these used 4.3 vCPU-hours.", "These runs were for 3 cuts of its faces together."]}}